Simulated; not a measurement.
{"formula": "RbKPuCl6", "space_group": "P-31c", "property": "relaxed structure and formation energy", "method": {"name": "r²SCAN+rVV10", "program": "dft", "known_error": "On compounds of Pa to Cm in our tests, with or without rVV10, it missed over 50 measured formation enthalpies by 0.07 to 0.08 eV per atom and 147 volumes by 2.2% on average."}, "notes": ["A learned potential took the relaxation's first steps, and DFT finished it. No distortion of lower symmetry was looked for, except any that an order of spins or orbitals brings, so the crystal may be unstable against one.", "The values with spin–orbit coupling rest on a further run, with no atom moved and the spins started along c. All the others leave it out. With Pa to Cm we haven't tested the coupling's effect on the formation energy against measurement, and it can differ much between functionals and between programs.", "The hull is built from a list of measured and predicted phases of these elements, in the same method. Most of those were relaxed by a learned potential and then loosely by DFT, which in a few left the potential's cell as it was.", "In our tests the cohesive energies of Th to Cm missed by up to 1 eV per atom.", "The density takes Pu's mass number as 244.", "The formation energy is relative to bcc Rb, bcc K, distorted δ-Pu (not its usual form, antiferromagnetic in r²SCAN+rVV10, unlike the real metal) and Cl₂ molecules.", "Our list of phases has no other structure of this formula, so none was compared.", "A partly filled 5f shell has several states in r²SCAN, and a calculation can end in one that is up to 0.1 eV per atom above the lowest, with another gap and another ranking of the magnetic orders.", "The moments on plutonium are the spins alone, without the orbital moment, which opposes the spin and is usually as large or larger. The real moments on plutonium, and their order, may be quite different, or they may vanish.", "Plutonium has no stable isotope, so this crystal is radioactive.", "r²SCAN+rVV10 can choose the wrong magnetic order, or give one to a crystal that really has none."], "caution": "Some of these results are doubtful; see the notes after them.", "values": {"formation_energy_eV_per_atom": -2.238, "energy_above_hull_meV_per_atom": 40, "cohesive_energy_eV_per_atom": 3.72, "band_gap_eV": 1.24, "gap_is_direct": true, "least_direct_gap_eV": 1.24, "density_g_per_cm3": 3.11, "volume_Å3_per_atom": 34.47, "magnetic_order": "ferromagnetic", "kind_of_order_is_decided_in_this_method": false, "net_moment_μB_per_formula_unit": 4.0, "formation_energy_with_spin_orbit_eV_per_atom": -2.25, "band_gap_with_spin_orbit_eV": 1.15, "dimensions_of_bonding": 3, "is_polar": false, "nearest_neighbours_Å": {"Pu–Cl": 2.6, "K–Cl": 3.11, "Rb–Cl": 3.24}, "neighbours": {"Rb": "6 Cl at 3.24 Å [RbCl₆ octahedron, angles 81 to 99°]", "K": "6 Cl at 3.11 Å", "Pu": "6 Cl at 2.60 Å [PuCl₆ octahedron]", "Cl": "1 Pu at 2.60 Å, 1 K at 3.11 Å and 1 Rb at 3.24 Å"}, "lowest_mixture_of_other_formulas": [{"formula": "K2PuCl6", "space_group": "P2_1/c", "share_of_atoms": 0.5, "formation_energy_eV_per_atom": -2.264, "structure_is_from": "Alexandria"}, {"formula": "Rb2PuCl6", "space_group": "P6_3mc", "share_of_atoms": 0.5, "formation_energy_eV_per_atom": -2.293, "structure_is_from": "the Materials Project"}], "energy_above_that_mixture_meV_per_atom": 40}, "structure": {"cell": {"a": 7.701, "c": 12.08}, "sites": [["Rb", "2b", 0, 0, 0], ["K", "2c", "1/3", "2/3", 0.25], ["Pu", "2d", "2/3", "1/3", 0.25], ["Cl", "12i", 0.0493, 0.3915, 0.6289]], "relaxed_in": "r²SCAN+rVV10", "before_relaxation": {"source": "a calculated one from the Alexandria database", "space_group": "P-31c", "cell": {"a": 7.744, "c": 13.206}, "sites": [["Rb", "2b", 0, 0, 0], ["K", "2c", "1/3", "2/3", 0.25], ["Pu", "2d", "2/3", "1/3", 0.25], ["Cl", "12i", 0.0546, 0.3928, 0.637]]}}, "notes_on_the_results": {"notes": ["The magnetic order is undecided, since the lowest states are too close to rank with confidence.", "A distortion to a lower symmetry strains the crystal by up to 1.1% and shifts atoms by up to 0.04 Å, which is averaged out in the structure that is given.", "The magnetic order is in doubt, since the runs that ranked the orders may have filled the orbitals differently.", "The band gap is direct, at Γ. Both edges of the gap belong to the majority spin. The conduction bands are as low at M, to within 0.01 eV. r²SCAN puts the filled 5f levels of plutonium too high and the empty ones too low, so the real gap may be much wider than r²SCAN's, as it was by 1.5 to 2 eV in our tests of three dioxides."]}, "run_times": {"relaxation_and_ground_state": ["The learned potential PET-OMat, first guess at the structure, which DFT may not use (18 atoms): 7 s on 4 vCPUs (Intel Xeon).", "r²SCAN+rVV10 single point, 3 runs (18 atoms, spin-polarised): from 2.1 min (12 k-points, light settings) to 3.6 min (18 k-points) on 4 vCPUs (Intel Xeon), summing to 7.8 min.", "r²SCAN+rVV10 single point, 21 runs (spin-polarised): from 16 s (18 atoms, 48 k-points, light settings) to 7.3 min (36 atoms, 45 k-points) on 16 vCPUs, summing to 42 min.", "r²SCAN+rVV10 relaxation, 5 runs (spin-polarised): from 81 s (18 atoms, 48 k-points, 2 steps) to 11 min (36 atoms, 12 k-points, 14 steps) on 16 vCPUs, summing to 23 min.", "r²SCAN+rVV10 single point with band energies, 3 runs (18 atoms, spin-polarised): from 40 s (12 k-points, bands at 15 k-points) to 2.7 min (60 k-points, bands at 15 k-points) on 16 vCPUs, summing to 5.8 min.", "r²SCAN+rVV10+SOC single point with band energies (18 atoms, 12 k-points, bands at 15 k-points): 15 min on 16 vCPUs (Intel Xeon).", "Together these used 23 vCPU-hours."]}}